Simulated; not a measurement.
{"formula": "YNi9Cu2", "space_group": "P4/mbm", "property": "magnetic ground state among collinear orders", "method": {"name": "r²SCAN", "program": "dft", "known_error": "On metals of V to Ni other than oxides and halides in our tests, it told rightly whether a magnet has a net moment or is an antiferromagnet in 82 of 96, made strong magnets' net moments 14% too large on average, and gave moments to 13 of 22 that have no magnetic order. Its competing phases and elements may have used any of our builds. Put on one zero, their energies agreed within 0.13 meV per atom in nine of ten, but about one magnetic run in fifty ended in another state."}, "notes": ["The moments are spins alone, and a site's is that within a sphere whose radius is about 0.4 of its atom's shortest bond.", "A label such as Ni1 counts that element's sites, in the structure's order.", "Moments that are too large can reverse the polarisation's sign, as they do in iron.", "In our tests r²SCAN made most magnetic metals' net moments too large, a few by over half. A weak moment can be several times too large, and even a large one may not be real."], "caution": "Some of these results are doubtful; see the notes after them.", "values": {"magnetic_order": "ferromagnetic", "kind_of_order_is_decided_in_this_method": true, "net_moment_μB_per_formula_unit": 5.17, "magnetisation_T": 0.41, "site_moments_μB": {"Y": -0.08, "Ni1": 0.6, "Ni2": 0.69, "Ni3": 0.65}, "spin_polarisation_at_fermi_level_percent": -42, "list_of_orders": [{"order": "parallel spins", "energy_meV_per_magnetic_atom": 0}, {"order": "spins opposed in all of the Ni3–Ni3 pairs at 2.23 Å, none of the Ni1–Ni2 pairs at 2.35 Å, none of the Ni2–Ni3 pairs at 2.45 Å, none of the Ni2–Ni2 pairs at 2.48 Å and all of the Ni1–Ni1 pairs at 4.66 Å", "energy_meV_per_magnetic_atom": 19.6}, {"order": "spins opposed in none of the Ni1–Ni2 pairs at 2.35 Å, all of the Ni2–Ni2 pairs at 2.48 Å and none of the Ni1–Ni1 pairs at 4.66 Å (0.4 to 0.6 μB on only 5/9 of the Ni)", "energy_meV_per_magnetic_atom": 50}]}, "structure": {"cell": {"a": 7.919, "c": 4.665}, "sites": [["Y", "2a", 0, 0, 0], ["Ni", "2c", 0, 0.5, 0.5], ["Ni", "8j", 0.066, 0.2113, 0.5], ["Ni", "8k", 0.1785, 0.6785, 0.239], ["Cu", "4g", 0.3856, 0.8856, 0]], "relaxed_in": "r²SCAN", "starting_structure": "a calculated one from the Alexandria database"}, "ground_state": {"method": "r²SCAN", "program": "dft", "energy_above_hull_meV_per_atom": 25}, "notes_on_the_results": {"notes": ["By their coarse meshes of k-points, the list's energies can be several meV off.", "The polarisation is averaged over about 0.1 eV, and is negative since it favours the minority spin.", "This is the lowest state found from 16 collinear starts. The list's distances and energies, per Ni, are from rougher runs with fewer k-points, on the structure relaxed from parallel spins. With the two compared states relaxed and with the full k-points, the best other state lies 21 meV per Ni higher. The list leaves out further states, from +51 up."]}}